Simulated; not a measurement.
{"formula": "UOF4", "space_group": "R3m", "property": "lattice thermal conductivity", "of": {"temperature_K": 600}, "method": {"name": "the phonons' Boltzmann equation with three-phonon, four-phonon and isotope scattering, and wave-like tunnelling between branches, on forces from r²SCAN", "program": "The DFT code, phono3py 4.13 and FourPhonon 1.3, with our own scripts for the force constants", "known_error": "In our tests near 300 K, some in PBEsol, crystals that were too anharmonic for this method or had imaginary modes came out at 0.3 to 4 times the measured value."}, "notes": ["An element's sites are numbered in the order in which the structure lists them.", "Wavevectors q are in the reciprocal axes of the conventional cell. After ≡ comes the shortest equivalent one.", "The vibrations are calculated without spin–orbit coupling, which can shift them with such heavy atoms.", "The remaining notes are on the crystal's structure and ground state.", "Where empty 5f levels set the gap, that in r²SCAN can be far narrower than a hybrid functional's, and we haven't tested it against measurement.", "With spin–orbit coupling a gap in r²SCAN is usually too narrow, so it needn't be nearer the real one than the gap without."], "caution": "Some of these results are doubtful; see the notes after them.", "values": {"conductivity_W_per_m_K": null}, "structure": {"cell": {"a": 13.348, "c": 5.68}, "sites": [["U", "9b", 0.1379, 0.8621, 0], ["O", "9b", 0.196, 0.804, 0.2012], ["F", "9b", 0.0748, 0.9252, 0.7718], ["F", "9b", 0.0774, 0.9226, 0.261], ["F", "18c", 0.0912, 0.3801, 0.7485]], "relaxed_in": "r²SCAN", "starting_structure": "a measured one from the Crystallography Open Database"}, "ground_state": {"method": "r²SCAN", "program": "dft", "energy_above_hull_meV_per_atom": 27, "magnetic_order": "none"}, "notes_on_the_results": {"notes": ["The conductivity isn't settled, since at 600 K the calculated widths of its phonons are on average 66.2% of their frequencies, counting none as over 100%, and we trust this perturbation theory only up to 8%. Without four-phonon scattering, whose calculated rates are unsure once they are so high, the mean width would be 25.7%. The fitted force constants give no imaginary phonon.", "The solution itself came to 1.20 W/(m K), as a mean over directions. That and the figures below may be far off, and count as no values. In our tests, crystals that were too anharmonic mostly came out at 0.4 to 0.9 times their measured conductivities, but CuI at 4 times. The force constants were fitted to the forces in 78 randomly displaced supercells, with Born charges found by perturbation theory with r²SCAN.", "By direction, the solution came to 1.08 W/(m K) in the plane of a and b, and 1.42 along c.", "The heat capacity is 2.42 MJ/(m³ K). In displacements as large as classical thermal motion's, the cubic forces are 26% of the harmonic ones. The strongest bonds set that figure, which says little of a loosely held atom. Over all the modes, most of which carry little heat, the phonons' widths are on average 66.2% of their frequencies, and would be 25.7% without four-phonon scattering. Four-phonon collisions make 58% of the scattering of those that carry the heat.", "Half of the heat is carried by phonons below 311 cm⁻¹, and nine tenths below 471, in a spectrum that reaches 924 and whose widest gap runs from 655 to 904. Half is carried by free paths of over 0.07 nm, in modes that hold 4.8% of the heat capacity. Half is carried by phonons that are faster than 1.5 km/s, and half by those that live longer than 0.05 ps. These medians follow whichever modes still carry the heat, so more scattering can raise them.", "By frequency, in steps of 50 cm⁻¹ from zero, the shares of the heat are 17, 9, 8, 8, 4, 3, 7, 5, 23 and 12%, with 4% above 500. By branch, counted from the lowest at each wavevector, the first 6 carry 6, 2, 4, 2, 2 and 0%, and the other 48 together 83%.", "These are the 8 modes with the largest shares of the heat on this mesh of 243 wavevectors, each with its number of equivalent wavevectors, its frequency, speed and lifetime, and their joint share: branch 44 at q = (1/3, 1/3, 4/9), ×12, 420 cm⁻¹, 3.0 km/s, 0.05 ps, 1.8%; branch 44 at q = (1/3, 1/3, 2/9), ×12, 435 cm⁻¹, 2.8 km/s, 0.05 ps, 1.6%; branch 44 at q = (1/3, 1/3, 1/3), ×12, 425 cm⁻¹, 2.9 km/s, 0.04 ps, 1.5%; branch 43 at q = (1/3, 1/3, 2/9), ×12, 402 cm⁻¹, 2.9 km/s, 0.04 ps, 1.3%; branch 45 at q = (1/3, 1/3, 1/3), ×12, 473 cm⁻¹, 2.3 km/s, 0.06 ps, 1.1%; branch 5 at q = (1/3, 0, 0), ×6, 31 cm⁻¹, 2.3 km/s, 0.05 ps, 1.1%; branch 43 at q = (1/3, 1/3, 1/3), ×12, 394 cm⁻¹, 2.4 km/s, 0.05 ps, 1.1%; branch 45 at q = (1/3, 1/3, 4/9), ×12, 472 cm⁻¹, 2.3 km/s, 0.05 ps, 1.0%. The modes nearest Γ also stand for the longer waves that the mesh misses, so their shares, and those of the lowest frequencies, depend on the mesh. The four-phonon rates are sampled at random, so the lifetime and share of a mode that is scattered mostly that way can be far off.", "It would be 10% higher without four-phonon scattering, the same with one isotope of each element, and the same by relaxation times, which treat every collision as resisting the flow. Tunnelling between modes gives 98% of it, or 1.2 W/(m K), which is left out of the shares of the heat above. In grains of 100 nm, whose walls scatter every phonon, it is 1.20 W/(m K), or 100% as much. That includes 1.2 W/(m K) of tunnelling, which was calculated again with the walls' scattering added to the modes' widths. Of the heat in those grains, tunnelling aside, half is carried below 311 cm⁻¹ and nine tenths below 471, and the lowest three branches carry 12%. With tunnelling, the conductivity within such a grain is 1.08 W/(m K) along a, 1.08 along b and 1.42 along c. Tunnelling isn't calculated again for the mean values without four-phonon scattering and with one isotope of each element, but is held at 1.2 W/(m K).", "By the fitted force constants, the lowest optical mode at Γ is 15 cm⁻¹, with 69% of its kinetic energy on F (46% on F2 and 21% on F1) and 25% on U; and the lowest mode of the waves that double the cell, at q = (0, 1/2, 1) ≡ (1/2, 1/2, 0), is 5 cm⁻¹, with 59% of its kinetic energy on F (38% on F2 and 19% on F1) and 37% on U. Under 40 cm⁻¹ the fit can be off by tens of cm⁻¹, and can hide a weak instability. A mode can be low because its atoms are heavy, so these shares needn't show which atom is held most loosely.", "At 600 K its phonons are strongly damped. Heat then also shifts their frequencies, which is left out, and can change the value by a third or more. The widths and the four-phonon share may be too high, and the conductivity too low, since the crystal has stiff bonds, with phonons up to 924 cm⁻¹, and where such bonds swing, as in a molecular ion, this method can overstate four-phonon scattering.", "In its harmonic spectrum, by frozen waves, a mode at Γ or on the zone's boundary is too soft, beside the calculation's noise, to be sure of its frequency or that it's real."]}, "run_times": {"this_property": ["Drawing of randomly displaced supercells: 2 s on 4 vCPUs (AMD EPYC).", "r²SCAN single point, 64 runs: from 8 s (90 atoms, 2 k-points) to 26 s (90 atoms, 2×2×2 k-mesh) on 16 vCPUs, summing to 16 min.", "r²SCAN single point, 18 runs: from 21 s to 27 s (both of those: 90 atoms, 1 k-point) on 4 vCPUs (AMD EPYC), summing to 7.3 min.", "r²SCAN DFPT permittivity and Born charges with their ground state (18 atoms, 80 k-points, 96-point k-mesh for the field's response in a reduced basis): 4.0 min on 16 vCPUs (AMD EPYC).", "phono3py and FourPhonon, phonon Boltzmann transport with three-phonon scattering and randomly sampled four-phonon processes, after a fit of force constants to given forces (18 atoms, 243 three-phonon q-points): 4.7 min on 16 vCPUs (AMD EPYC).", "Together these used 7.0 vCPU-hours."]}}